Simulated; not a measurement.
{"formula": "CeBiSe2F2", "space_group": "R-3m", "property": "effective masses", "method": {"name": "r²SCAN without spin–orbit coupling or phonons, as the bare bands' conductivity masses, averaged over each edge's carriers at 300 K", "program": "The DFT code and BoltzTraP2 26.3.1", "known_error": "We have no test on magnets or on bands as narrow as its holes', whose masses depend strongly on the functional, and whose real carriers often hop as small polarons."}, "notes": ["A carrier's mass is the harmonic mean over directions.", "The distance to the next band is the least at one k-point, among the states within 0.1 eV of the edge.", "The masses are averaged over magnetic domains.", "A density-of-states mass is that of one band with both spins which would hold as many carriers.", "The moments are held in their order, which a real crystal may have lost at 300 K. Another order, even of nearly the same energy, can halve or double a heavy mass.", "Values are capped at 50 mₑ. A heavier mass is only rough, and the interpolation's noise can make it far too light.", "Coordinates of k are in the reciprocal axes of the conventional cell.", "The remaining notes are on the crystal's structure and ground state.", "r²SCAN leaves the 4f electron of trivalent Ce at the Fermi level, which can make an insulator a metal. A partly filled 4f shell has several states in r²SCAN, and a calculation can end in one that is up to 0.1 eV per atom above the lowest.", "The ground state's two gaps alone don't show whether spin–orbit coupling has inverted the bands.", "With spin–orbit coupling a gap in r²SCAN is usually too narrow, unless the bands are inverted, so it needn't be nearer the real one than the gap without.", "r²SCAN can choose the wrong magnetic order, or give one to a crystal that really has none."], "caution": "Some of these results are doubtful; see the notes after them.", "values": {"electron_mass_mₑ": 0.7, "electron_masses_by_direction_mₑ": {"in the ab plane": 0.49, "along c": 5.6}, "electron_density_of_states_mass_mₑ": 0.82, "effective_density_of_conduction_states_at_300_K_per_cm3": 1.9e+19, "conduction_bottom_at": "zone-boundary point k = (0, 0, 1.5)", "distance_to_the_next_conduction_band_of_its_spin_eV": 0.12, "distance_to_the_conduction_bottom_of_the_other_spin_eV": 0.0, "hole_mass_mₑ": "over 50", "hole_masses_by_direction_mₑ": {"in the ab plane": "over 50", "along c": "over 50"}, "hole_density_of_states_mass_mₑ": 28, "effective_density_of_valence_states_at_300_K_per_cm3": 3.6e+21, "valence_top_at": "zone-boundary point k = (0.5, 0, 0.5)", "distance_to_the_next_valence_band_of_its_spin_eV": 0.75, "distance_to_the_valence_top_of_the_other_spin_eV": 0.76}, "structure": {"cell": {"a": 4.215, "c": 27.894}, "sites": [["Ce", "3a", 0, 0, 0], ["Bi", "3b", 0, 0, 0.5], ["Se", "6c", 0, 0, 0.1079], ["F", "6c", 0, 0, 0.3218]], "relaxed_in": "r²SCAN", "starting_structure": "a calculated one, made by putting other elements into a structure from the Materials Project or the Crystallography Open Database and relaxing it with the learned potential PET-OMat"}, "ground_state": {"method": "r²SCAN", "program": "dft", "energy_above_hull_meV_per_atom": 47, "magnetic_order": "ferromagnetic", "kind_of_order_is_decided_in_this_method": false}, "notes_on_the_results": {"notes": ["Spin–orbit coupling, which is left out, takes much of r²SCAN's gap, so the real masses may be far from these, and even several times lighter.", "Holes, whose edge lies at the zone-boundary point k = (0.5, 0, 0.5): 130 mₑ in the ab plane and 23000 along c, with a harmonic mean of 200. Their density-of-states mass, that of one band with both spins which would hold as many carriers as all their valleys do, is 27.7 mₑ. At the edge's own wavevector, the next band of its spin lies 1.44 eV lower. Among the states within 0.1 eV of the edge, that vertical distance falls to about 0.75 eV. The other spin's edge lies about 0.76 eV lower.", "HSE06 puts the valence top near k = (0.2, 0.2, 1.5), so the holes' masses may differ from these.", "The gap of these bands, 0.90 eV, is well under HSE06's, 1.97, so their edges may be other states than the real ones, or have other shapes.", "The conduction band may be cerium's 4f, which r²SCAN misplaces.", "The remaining notes are on the crystal's structure and ground state.", "The magnetic order is undecided, since the lowest states are too close to rank with confidence.", "A distortion to a lower symmetry strains the crystal by up to 0.4%, which is averaged out in the structure that is given.", "Beside the open 4f shell of trivalent Ce, the gap in r²SCAN usually opens at the 4f levels, and one of this size was typically a third of HSE06's in our tests."]}, "run_times": {"this_property": ["r²SCAN single point with band energies, 5 runs (6 atoms, 300 k-points, spin-polarised): from 59 s to 85 s (both of those: bands at 320 k-points) on 16 vCPUs (Intel Xeon), summing to 6.2 min.", "r²SCAN single point with band energies (6 atoms, 300 k-points, bands at 1 k-point, spin-polarised): 3.0 min on 4 vCPUs (Intel Xeon).", "BoltzTraP2, band interpolation and Boltzmann transport (6 atoms, 6 bands, 507 irreducible k-points): 9 s on 4 vCPUs (AMD EPYC).", "Together these used 1.9 vCPU-hours."]}}